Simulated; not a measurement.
{"material": "amorphous C₈₂Si₁₈ at 2.303 g/cm³", "nominal_atomic_percent": {"C": 82.0, "Si": 18.0}, "how_its_cells_were_made": "Learned potentials (NEPs) cooled 6 melts of about 100 atoms (starting temperature 3900 to 4500 K) at 140 to 160 K/ps, at the stated density. Of several coolings of each, the amorphous one of lowest energy was annealed by the learned potential PET-MAD. The amorphous ones were 5 from NEP89. VASP, in r²SCAN+rVV10 without spin, then relaxed each glass's atoms at 0 K. Springs hindered gas molecules from forming while it was hot. The density is an input. So fast a quench leaves far more dangling bonds than a real film has, and the composition may really crystallise or unmix.", "remarks": ["Some of these results are doubtful; see the notes after them."], "cell": "Number 1 of 5. One cell's values scatter about the glass's.", "atoms_in_the_cell": {"C": 82, "Si": 18}, "structure": {"method": "A learned potential's quench, last relaxed in r²SCAN+rVV10 by our DFT code.", "cubic_cell_side_angstrom": 10.243, "positions_angstrom": {"C": [[5.46, 9.93, 1.34], [4.98, 6.39, 9.27], [10.18, 5.2, 6.6], [9.1, 6.39, 3.74], [4.93, 3.42, 6.59], [8.95, 2.53, 0.4], [2.93, 8.15, 7.76], [2.29, 5.58, 7.59], [6.91, 7.78, 8.48], [9.18, 0.53, 6.31], [0.07, 0.33, 3.35], [10.15, 8.42, 4.81], [1.28, 3.43, 6.3], [9.42, 4.94, 0.98], [8.34, 5.19, 3.73], [7.19, 0.87, 5.15], [2.95, 0.54, 7.66], [9.72, 7.04, 4.85], [2.13, 9.46, 7.84], [0.99, 7.37, 6.56], [5.17, 3.25, 8.0], [5.33, 4.76, 6.15], [4.36, 8.36, 7.91], [4.86, 7.69, 2.17], [1.87, 3.34, 5.06], [0.37, 1.45, 4.31], [6.27, 9.4, 3.65], [7.65, 8.9, 9.23], [9.94, 1.59, 5.53], [0.52, 5.06, 0.64], [6.27, 5.55, 6.79], [2.17, 2.7, 2.76], [8.68, 3.79, 1.07], [3.0, 0.24, 3.26], [8.44, 8.44, 0.0], [6.06, 5.89, 10.08], [9.04, 4.48, 7.4], [7.23, 7.81, 6.94], [4.08, 3.31, 9.04], [1.38, 2.53, 3.98], [9.25, 7.06, 2.5], [5.14, 6.35, 4.29], [3.27, 3.63, 2.71], [6.6, 0.55, 3.91], [6.52, 8.53, 4.76], [8.05, 1.46, 0.38], [3.35, 0.14, 4.43], [9.45, 3.04, 7.71], [7.3, 8.89, 6.0], [1.34, 4.72, 6.99], [6.5, 3.34, 8.55], [10.08, 0.52, 8.75], [2.63, 0.68, 0.16], [5.35, 7.55, 8.46], [8.88, 6.33, 1.26], [6.9, 2.95, 3.4], [7.38, 2.18, 5.65], [5.56, 9.01, 2.41], [9.94, 9.17, 3.65], [3.0, 5.8, 0.52], [0.01, 6.52, 6.07], [2.1, 7.03, 7.42], [1.65, 5.53, 0.7], [0.98, 9.6, 6.91], [5.88, 4.86, 0.94], [0.28, 0.54, 1.98], [6.53, 6.79, 6.24], [4.29, 2.62, 5.71], [10.16, 0.15, 7.32], [10.11, 2.87, 6.31], [6.04, 7.21, 4.97], [4.68, 6.56, 2.94], [7.94, 10.17, 5.92], [7.33, 6.46, 9.45], [8.33, 4.31, 4.8], [9.66, 8.38, 2.5], [8.32, 7.0, 0.2], [6.48, 1.68, 3.03], [7.44, 3.19, 4.68], [4.72, 5.19, 4.96], [9.3, 4.21, 5.9], [0.76, 8.63, 5.95]], "Si": [[7.76, 2.15, 7.53], [8.18, 0.44, 9.07], [4.82, 10.21, 8.0], [0.1, 2.36, 9.2], [2.61, 1.95, 9.0], [2.02, 1.1, 1.84], [5.62, 3.18, 0.0], [6.36, 1.3, 1.25], [1.29, 9.78, 9.59], [3.58, 3.84, 4.48], [3.95, 7.49, 0.5], [9.9, 9.27, 0.96], [4.13, 5.01, 1.88], [7.34, 4.37, 2.24], [4.17, 9.83, 0.04], [3.69, 0.94, 6.03], [7.41, 5.0, 8.13], [3.51, 5.18, 8.99]]}}, "density": {"method": "It's an input.", "g_per_cm3": 2.3}, "pressure": {"method": "The static pressure at that density, in r²SCAN+rVV10 by our DFT code.", "known_error": "It was within 1.5 GPa of VASP's in 19 films. It depends on the quench, and isn't a prediction of a deposited film's stress.", "gpa": -2.8}, "thermal_conductivity": {"method": "Calculated by the harmonic theory of Allen and Feldman, in r²SCAN+rVV10 without spin, by our plane-wave PAW DFT code. That relaxed the cell's atoms again at its volume, to 0.003 eV/Å, and found its force constants by perturbation theory, at 500 eV and the k-point (¼, ¼, ¼). They were interpolated to 4×4×4 wavevectors. The long-ranged forces of the Born charges are left out in this cell, where the filled and empty levels at that k-point, which may be a defect's, lie within 0.5 eV, and the levels there are smeared by 0.05 eV. A mode's diffusivity sums its couplings to the others by the heat flux, and we gave that sum's delta function a Gaussian's standard deviation of 2.2 meV, which is four spacings of the lower half of the modes. The modes have Bose–Einstein statistics, and the structure is frozen at every temperature. Anharmonicity, the long free paths of sound waves, any electrons' heat and a film's interfaces are left out.", "known_error": "It failed its check, and can read far too low. For 17 films of silicon nitride, silicon and carbon at room temperature, it gave a median 0.7 of the measured value, and 0.4 to 1.0 for eight in ten. It told them apart no better than one constant does. Hydrogenated silicon came out at a third of the measured value, and a bulk diamond-like carbon at under a tenth. Three carbon films read 0.8 to 1.5 at room temperature, and 0.4 to 0.9 at 100 K.", "cautions": ["Some of these results are doubtful; see the notes after them."], "at_300_k_w_per_m_k": 1.25, "along_x_y_and_z_at_300_k_w_per_m_k": [0.968, 1.57, 1.22], "by_temperature_w_per_m_k": {"100 K": 0.441, "150 K": 0.721, "200 K": 0.947, "250 K": 1.12, "300 K": 1.25, "400 K": 1.44, "500 K": 1.55, "600 K": 1.62}, "notes_on_the_results": {"cautions": ["In this cell, halving or doubling the Gaussian changes the value at 100 K by 15%."]}}, "notes_on_the_results": {"remarks": ["1 of the 6 melts ended with crystallites or stacked layers, and is left out."]}, "run_times": ["r²SCAN+rVV10 relaxation, perturbation theory and Allen–Feldman sums in our DFT code (100 atoms): 495 s on 16 vCPUs (AMD EPYC)."]}